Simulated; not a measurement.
{"material": "amorphous Hf₃₁Y₂₉Zr₂₆Al₁₄ oxide", "family": "amorphous high-κ oxides", "design": {"base": "Hf", "second": "Zr", "second_percent": 26, "third": "Al", "third_percent": 14, "fourth": "Y", "fourth_percent": 29, "nitrogen": 0}, "nominal_atomic_percent": {"Al": 5.03, "Hf": 11.13, "O": 64.09, "Y": 10.41, "Zr": 9.34}, "method": "One cell of this glass, which learned potentials quenched from the melt and DFT then relaxed. One cell's values scatter about the glass's. Springs kept the hot anions from pairing. So fast a quench leaves more disorder than a real glass has, and the composition may really crystallise or unmix. VASP then calculated the cells in r²SCAN+rVV10 at one k-point, without spin. A learned potential proposes how the ions follow a strain or a field, and directions in which it slides are pinned. That can leave one cell's modulus a fifth too high. The moduli are Voigt's averages, an upper bound. Neighbours are counted within 1.32 times the cation's usual distance to its three nearest anions, and their means are over the cations. The mean bond length averages each kind of bond's median. The formation energy is from the elements' crystals and molecules, with no correction. The electrons' responses are plain r²SCAN's. The spectrum is of independent electrons on a finer mesh, with the empty bands raised by HSE06's shift. Tauc's line is fitted where α is 30,000 to 200,000 per cm, and no gap is given where it ends well below the cells' lowest transitions. The index is at 633 nm, from ε∞ in a finite field, with that spectrum's dispersion.", "check_against_measurements": {"summary": "Against measurements on dense films and bulk glasses of oxides and oxynitrides, this method's mean error, and its root-mean-square error in a change, were: density 1% low and 5% (45 cases); Young's modulus 18% low and 21% (29 cases); index 1% high and 3% (34 cases); dielectric constant κ 3% low and 37% (76 cases); Tauc gap 13% low and 23% (31 cases, and 1 with no value). Over amorphous materials of all sorts, they were 1% high and 2% for 50 bond lengths, and 1% high and 13% for 53 coordination numbers. No formation energy or thermal conductivity was compared.", "properties": {"density": {"bar": "met", "least_change_taken_as_resolved": "12%"}, "Young's modulus": {"bar": "missed, with an error in a change of 21% (23% among films), against a bar of 11% and 64% for predicting no change", "least_change_taken_as_resolved": "26%"}, "refractive index": {"bar": "missed, with an error in a change of 4.1% among films, against a bar of 3.5% and 19% for predicting no change", "least_change_taken_as_resolved": "7%"}, "dielectric constant κ": {"bar": "missed, with an error in a change of 37% (45% among films), against a bar of 15% and 90% for predicting no change", "least_change_taken_as_resolved": "57%"}, "Tauc gap": {"bar": "missed, with an error in a change of 23%, against a bar of 9% and 39% for predicting no change", "least_change_taken_as_resolved": "26%"}, "mean bond length": {"bar": "missed, with an error in a change of 2.7% among films, against a bar of 2% and 22% for predicting no change", "least_change_taken_as_resolved": "4%"}, "mean coordination number": {"bar": "missed, with an error in a change of 13% (15% among films), against a bar of 10% and 69% for predicting no change", "least_change_taken_as_resolved": "17%"}}}, "atoms_in_the_cell": {"Al": 6, "Hf": 11, "O": 64, "Y": 10, "Zr": 9}, "density_g_per_cm3": 6.496, "youngs_modulus_gpa": 134.065, "mean_coordination": 6.139, "mean_bond_length_angstrom": 2.137, "formation_energy_ev_per_atom": -3.688, "bulk_modulus_gpa": 119.48, "shear_modulus_gpa": 51.053, "failures": [], "structure_from_the_learned_potential": {"cubic_cell_side_angstrom": 10.78, "positions_angstrom": {"Al": [[9.965, 2.41, 0.259], [0.666, 0.265, 10.559], [2.532, 3.371, 9.588], [8.221, 3.485, 2.533], [8.461, 9.632, 6.95], [2.213, 3.093, 6.076]], "Hf": [[9.31, 0.97, 3.534], [1.857, 6.502, 6.338], [10.659, 8.129, 4.373], [2.016, 2.788, 2.15], [4.97, 7.789, 1.324], [4.836, 4.072, 7.066], [3.921, 0.57, 0.588], [4.997, 7.554, 7.079], [10.669, 1.225, 7.874], [8.139, 6.682, 6.267], [3.514, 8.846, 4.134]], "O": [[9.902, 6.358, 5.282], [4.549, 9.486, 7.542], [5.369, 6.484, 2.954], [3.957, 4.258, 8.991], [8.777, 2.088, 1.586], [5.875, 7.915, 9.046], [1.297, 10.677, 8.905], [1.276, 4.614, 2.318], [5.995, 5.791, 7.26], [4.313, 0.564, 9.359], [5.964, 0.746, 4.571], [3.25, 6.83, 7.934], [3.382, 10.547, 5.195], [3.132, 7.468, 2.437], [6.756, 4.213, 2.074], [1.621, 4.81, 10.145], [5.473, 10.015, 0.466], [6.787, 4.929, 10.004], [4.411, 5.913, 0.453], [1.23, 1.406, 6.324], [9.281, 7.15, 10.472], [5.482, 3.244, 5.063], [6.758, 2.063, 10.326], [8.227, 7.92, 3.04], [9.693, 3.977, 10.35], [0.588, 6.603, 7.929], [10.593, 9.55, 0.335], [9.976, 10.17, 7.566], [3.564, 2.409, 7.012], [8.901, 8.606, 5.521], [2.163, 10.429, 0.621], [1.441, 6.254, 4.336], [10.681, 7.627, 2.192], [3.214, 2.536, 0.237], [7.435, 5.552, 4.782], [10.398, 10.191, 3.948], [0.193, 2.174, 3.432], [0.892, 4.318, 6.271], [0.735, 1.842, 0.817], [1.756, 9.294, 3.301], [9.886, 1.149, 9.85], [1.188, 7.248, 10.569], [5.467, 1.512, 1.817], [9.248, 4.914, 2.494], [1.211, 8.388, 5.843], [3.046, 1.011, 2.578], [3.955, 3.668, 2.463], [6.503, 8.075, 5.854], [6.984, 7.355, 0.843], [8.137, 10.469, 2.411], [7.849, 9.846, 10.528], [8.428, 8.074, 7.995], [6.398, 2.799, 7.421], [9.362, 2.688, 7.447], [2.551, 2.718, 4.342], [8.584, 5.466, 7.992], [3.465, 8.238, 0.027], [3.308, 4.811, 5.912], [8.291, 2.744, 4.147], [8.401, 0.41, 5.287], [3.749, 7.328, 5.402], [1.238, 2.694, 8.645], [5.144, 9.153, 3.027], [7.123, 10.656, 7.562]], "Y": [[1.529, 0.505, 4.321], [7.822, 3.357, 8.924], [3.059, 0.315, 7.491], [10.733, 5.659, 0.817], [10.575, 8.419, 8.906], [5.275, 3.85, 0.498], [10.679, 4.558, 8.241], [10.734, 4.607, 4.223], [3.458, 5.517, 3.618], [7.051, 9.482, 4.245]], "Zr": [[7.119, 0.617, 0.833], [4.582, 2.005, 3.706], [7.472, 6.693, 9.5], [2.991, 6.396, 9.889], [8.832, 8.602, 1.164], [1.681, 8.559, 1.306], [7.079, 1.956, 5.718], [5.876, 9.994, 9.001], [7.276, 6.085, 2.933]]}}, "structure_relaxed_by_dft": {"cubic_cell_side_angstrom": 10.749, "positions_angstrom": {"Al": [[9.926, 2.404, 0.274], [0.662, 0.276, 10.522], [2.517, 3.359, 9.547], [8.185, 3.461, 2.561], [8.442, 9.654, 6.871], [2.215, 3.09, 6.055]], "Hf": [[9.288, 0.958, 3.536], [1.847, 6.492, 6.31], [10.632, 8.086, 4.347], [2.016, 2.769, 2.153], [4.955, 7.773, 1.297], [4.833, 4.068, 7.039], [3.914, 0.573, 0.598], [4.977, 7.556, 7.068], [10.622, 1.23, 7.835], [8.109, 6.668, 6.255], [3.51, 8.819, 4.103]], "O": [[9.892, 6.324, 5.307], [4.567, 9.487, 7.506], [5.35, 6.477, 2.959], [3.93, 4.279, 8.966], [8.74, 2.076, 1.595], [5.838, 7.905, 9.037], [1.292, 10.659, 8.874], [1.285, 4.602, 2.33], [5.991, 5.796, 7.247], [4.312, 0.567, 9.338], [6.005, 0.73, 4.55], [3.234, 6.826, 7.898], [3.426, 10.546, 5.147], [3.132, 7.464, 2.412], [6.721, 4.182, 2.087], [1.603, 4.785, 10.122], [5.447, 9.969, 0.467], [6.75, 4.911, 9.982], [4.377, 5.886, 0.478], [1.23, 1.412, 6.305], [9.255, 7.128, 10.429], [5.481, 3.199, 5.098], [6.731, 2.025, 10.291], [8.231, 7.881, 3.031], [9.66, 3.969, 10.327], [0.592, 6.59, 7.918], [10.557, 9.534, 0.33], [9.958, 10.136, 7.531], [3.54, 2.423, 7.032], [8.878, 8.562, 5.491], [2.157, 10.403, 0.601], [1.415, 6.277, 4.302], [10.645, 7.608, 2.174], [3.197, 2.527, 0.23], [7.428, 5.53, 4.761], [10.373, 10.147, 3.93], [0.204, 2.16, 3.421], [0.9, 4.311, 6.255], [0.728, 1.833, 0.814], [1.747, 9.26, 3.286], [9.843, 1.164, 9.81], [1.179, 7.221, 10.541], [5.451, 1.497, 1.82], [9.22, 4.885, 2.493], [1.204, 8.389, 5.836], [3.036, 0.996, 2.562], [3.947, 3.638, 2.47], [6.473, 8.058, 5.823], [6.964, 7.326, 0.844], [8.138, 10.42, 2.394], [7.808, 9.816, 10.474], [8.37, 8.076, 7.954], [6.363, 2.804, 7.451], [9.268, 2.649, 7.356], [2.56, 2.682, 4.339], [8.561, 5.455, 7.977], [3.45, 8.22, 10.748], [3.3, 4.801, 5.866], [8.284, 2.717, 4.168], [8.416, 0.359, 5.308], [3.731, 7.322, 5.389], [1.202, 2.689, 8.622], [5.138, 9.129, 2.991], [7.106, 10.689, 7.504]], "Y": [[1.528, 0.49, 4.318], [7.807, 3.339, 8.926], [3.057, 0.318, 7.477], [10.706, 5.64, 0.822], [10.535, 8.406, 8.866], [5.248, 3.825, 0.505], [10.637, 4.564, 8.217], [10.69, 4.583, 4.22], [3.433, 5.508, 3.568], [7.029, 9.434, 4.215]], "Zr": [[7.099, 0.603, 0.849], [4.583, 1.966, 3.73], [7.439, 6.678, 9.465], [2.978, 6.368, 9.85], [8.812, 8.572, 1.158], [1.669, 8.547, 1.288], [7.099, 1.915, 5.785], [5.887, 9.995, 8.981], [7.249, 6.061, 2.91]]}}, "run_times": ["melt and quench on the learned potential PET-MAD-S 1.6, 6 runs (98 to 103 atoms): 6,824 to 12,805 s each on 4 vCPUs (AMD EPYC).", "r²SCAN+rVV10 relaxation in VASP, 6 runs (98 to 103 atoms): 237 to 653 s each on 16 vCPUs (AMD EPYC, Intel Xeon).", "r²SCAN response to a field in VASP, 4 runs (98 to 103 atoms): 866 to 2,305 s each on 16 vCPUs (AMD EPYC, Intel Xeon).", "r²SCAN+rVV10 force constants in VASP, 4 runs (98 to 103 atoms): 477 to 1,071 s each on 16 vCPUs (AMD EPYC, Intel Xeon).", "r²SCAN+rVV10 elastic constants in VASP, 6 runs (98 to 103 atoms): 825 to 1,322 s each on 16 vCPUs (AMD EPYC, Intel Xeon).", "HSE06 levels in VASP, 4 runs (98 to 103 atoms): 196 to 345 s each on 16 vCPUs (AMD EPYC, Intel Xeon).", "r²SCAN optical spectrum in VASP, 4 runs (98 to 103 atoms): 607 to 1,011 s each on 16 vCPUs (AMD EPYC)."]}